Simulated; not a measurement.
{"formula": "Sr2Cu3O5", "space_group": "Cmmm", "property": "band gap and magnetic moments under pressure", "method": {"name": "r²SCAN, from cells of slightly less and more volume with the shape and atoms relaxed, at 0 K", "program": "dft", "known_error": "In our tests of r²SCAN on nine mostly stiff crystals without moments, the gap's dE/d ln V was on average 1.0 eV from the measured one and its dE/dP 7 meV per GPa, though a soft crystal's error per GPa can be many times that, and those tests say nothing of a magnet's slopes."}, "notes": ["The remaining notes are on the crystal's structure and ground state.", "r²SCAN can choose the wrong magnetic order, or give one to a crystal that really has none."], "caution": "Some of these results are doubtful; see the notes after them.", "values": {"gap_slope_with_pressure_meV_per_GPa": 1.6, "gap_slope_with_log_volume_eV": -0.16, "least_direct_gap_slope_with_log_volume_eV": -0.51, "log_moment_slope_with_log_volume": 0.1, "hydrostatic_bulk_modulus_GPa": 103}, "structure": {"cell": {"a": 3.916, "b": 19.347, "c": 3.473}, "sites": [["Sr", "4i", 0, 0.1017, 0], ["Cu", "2c", 0.5, 0, 0.5], ["Cu", "4j", 0, 0.3009, 0.5], ["O", "2d", 0, 0, 0.5], ["O", "4j", 0, 0.203, 0.5], ["O", "4j", 0, 0.3998, 0.5]], "relaxed_in": "r²SCAN", "starting_structure": "a calculated one from the Materials Project"}, "ground_state": {"method": "r²SCAN", "program": "dft", "energy_above_hull_meV_per_atom": 7, "band_gap_eV": 0.6, "magnetic_order": "antiferromagnetic"}, "notes_on_the_results": {"notes": ["With 2% less and more volume (steps of 0.02 in ln V), and the shape and atoms relaxed, in the same magnetic order, the pressure changes by +2.15 and −1.98 GPa, which is a bulk modulus of 103 GPa. Each 1% of volume changes a by 0.20%, b by 0.16% and c by 0.64%.", "The r²SCAN gap changes by +3 meV when squeezed and by −3 meV when stretched, so dE/d ln V is −0.16 eV and dE/dP is 1.6 meV per GPa.", "The least direct gap changes by +10 meV when squeezed and by −10 meV when stretched, so its dE/d ln V is −0.51 eV and its dE/dP is 5.0 meV per GPa.", "The integral of the spin density's size, which is 0.21 μB per atom, changes by −0.26% when squeezed and by +0.13% when stretched, so d ln m/d ln V is 0.10.", "A slope of under 1 eV in the volume is within the method's error, so even its sign is unsure.", "The remaining notes are on the crystal's structure and ground state.", "Learned potentials relaxed some other structures of this formula and put them higher, and DFT didn't calculate them, so one may still be lower.", "Without a U, the gap in r²SCAN of a compound with moments on an open d shell can be several times too narrow."]}, "run_times": {"this_property": ["r²SCAN relaxation in a fixed cell, 7 runs (20 atoms, 147 k-points, spin-polarised): from 34 s (3 steps) to 66 s (4 steps) on 16 vCPUs (AMD EPYC), summing to 5.5 min.", "r²SCAN single point with band energies, 3 runs (20 atoms, 147 k-points, bands at 55 k-points, spin-polarised): 31 to 43 s each on 16 vCPUs (AMD EPYC), summing to 1.8 min.", "Together these used 2.0 vCPU-hours."]}}